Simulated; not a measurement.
{"formula": "BaLaBi2S6", "space_group": "P2_1/c", "property": "band gap under pressure", "method": {"name": "r²SCAN+rVV10, from cells of slightly less and more volume with the shape and atoms relaxed, at 0 K", "program": "dft", "known_error": "In our tests of r²SCAN on nine mostly stiff crystals without moments, the gap's dE/d ln V was on average 1.0 eV from the measured one and its dE/dP 7 meV per GPa, though a soft crystal's error per GPa can be many times that."}, "notes": ["The slopes leave out spin–orbit coupling, which can change them.", "The remaining notes are on the crystal's structure and ground state.", "Without spin–orbit coupling, the gap in r²SCAN+rVV10 of a compound of Pb, Bi or Po can be far wider than the real one, as it is in PbTe and Bi₂Te₃.", "With spin–orbit coupling a gap in r²SCAN+rVV10 is usually too narrow, so it needn't be nearer the real one than the gap without."], "caution": "Some of these results are doubtful; see the notes after them.", "values": {"gap_slope_with_pressure_meV_per_GPa": null, "gap_slope_with_log_volume_eV": null, "least_direct_gap_slope_with_log_volume_eV": null, "hydrostatic_bulk_modulus_GPa": 53.5}, "structure": {"cell": {"a": 4.195, "b": 14.813, "c": 16.474, "beta": 92.64}, "sites": [["Ba", "4e", 0.2454, 0.2116, 0.3301], ["La", "4e", 0.2045, 0.1265, 0.5938], ["Bi", "4e", 0.2387, 0.6265, 0.47], ["Bi", "4e", 0.2597, 0.5207, 0.7003], ["S", "4e", 0.1811, 0.5383, 0.2029], ["S", "4e", 0.205, 0.084, 0.9104], ["S", "4e", 0.2504, 0.1689, 0.1311], ["S", "4e", 0.266, 0.7086, 0.0201], ["S", "4e", 0.2759, 0.6731, 0.7812], ["S", "4e", 0.3411, 0.0123, 0.4495]], "relaxed_in": "r²SCAN+rVV10", "starting_structure": "a calculated one from the Materials Project"}, "ground_state": {"method": "r²SCAN+rVV10", "program": "dft", "energy_above_hull_meV_per_atom": 0, "band_gap_eV": 0.91, "band_gap_with_spin_orbit_eV": 0.61, "magnetic_order": "none"}, "notes_on_the_results": {"notes": ["With 2% less and more volume (steps of 0.02 in ln V), and the shape and atoms relaxed, the pressure changes by +1.15 and −0.99 GPa, which is a bulk modulus of 53.5 GPa. Each 1% of volume changes a by 0.40%, b by 0.35% and c by 0.25%, and the angles too.", "The r²SCAN+rVV10 gap changes by −45 meV when squeezed and by +63 meV when stretched. Those make no single slope. The squeezed side alone gives a dE/d ln V of 2.27 eV and the stretched side 3.16, and neither counts as a result.", "The least direct gap changes by −53 meV when squeezed and by +71 meV when stretched. Those make no single slope. The squeezed side alone gives a dE/d ln V of 2.66 eV and the stretched side 3.55, and neither counts as a result.", "The remaining notes are on the crystal's structure and ground state.", "The ground state's band edges weren't searched for again with spin–orbit coupling, so its gap with that may be too wide."]}, "run_times": {"this_property": ["r²SCAN+rVV10 relaxation in a fixed cell, 9 runs (40 atoms, 40 k-points): from 28 s (4 steps) to 2.4 min (7 steps) on 16 vCPUs (AMD EPYC), summing to 10 min.", "r²SCAN+rVV10 single point with band energies, 3 runs (40 atoms, bands at 23 k-points): from 29 s (8 k-points) to 33 s (28 k-points) on 16 vCPUs (AMD EPYC), summing to 93 s.", "Together these used 3.1 vCPU-hours."]}}